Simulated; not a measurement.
{"formula": "Sr3Pd2Zn", "space_group": "Pnma", "property": "electric field gradients and quadrupole couplings", "method": {"name": "r²SCAN", "program": "our DFT code", "known_error": "In our tests on 74 crystals, 83 quadrupole couplings of various elements lay typically 10% from the measured ones, and within 25% four times in five, though small ones can be far off."}, "notes": ["The gradients are for atoms at rest. Vzz is the tensor's principal value of largest size. A coupling is the size of eQVzz/h, for the isotope's tabulated quadrupole moment Q (Stone, IAEA, INDC(NDS)-0833, 2021). A site's number counts its element's sites in the structure's order."], "caution": "Some of these results are doubtful; see the notes after them.", "structure": {"cell": {"a": 12.391, "b": 4.416, "c": 12.683}, "sites": [["Sr", "4c", 0.0622, 0.25, 0.1208], ["Sr", "4c", 0.1984, 0.25, 0.8074], ["Sr", "4c", 0.3786, 0.25, 0.0573], ["Pd", "4c", 0.3005, 0.25, 0.4817], ["Pd", "4c", 0.4627, 0.25, 0.8185], ["Zn", "4c", 0.1274, 0.25, 0.3684]], "relaxed_in": "r²SCAN", "starting_structure": "a calculated one from the Alexandria database"}, "values": {"sites": {"Sr1": {"Vzz_1e21_V_per_m2": -2.66, "asymmetry": 0.66, "isotope": "87Sr", "quadrupole_coupling_size_MHz": 19.6, "highest_NQR_line_MHz": 3.15}, "Sr2": {"Vzz_1e21_V_per_m2": 3.09, "asymmetry": 0.68, "isotope": "87Sr", "quadrupole_coupling_size_MHz": 22.8, "highest_NQR_line_MHz": 3.65}, "Sr3": {"Vzz_1e21_V_per_m2": 4.55, "asymmetry": 0.3, "isotope": "87Sr", "quadrupole_coupling_size_MHz": 33.5, "highest_NQR_line_MHz": 5.55}, "Pd1": {"Vzz_1e21_V_per_m2": -4.58, "asymmetry": 0.9, "isotope": "105Pd", "quadrupole_coupling_size_MHz": 73.1, "highest_NQR_line_MHz": 19.7}, "Pd2": {"Vzz_1e21_V_per_m2": -4.46, "asymmetry": 0.73, "isotope": "105Pd", "quadrupole_coupling_size_MHz": 71.2, "highest_NQR_line_MHz": 19.7}, "Zn": {"Vzz_1e21_V_per_m2": 6.34, "asymmetry": 0.11, "Vzz_axis": "at 88° to its shortest bond (to Pd)", "isotope": "67Zn", "quadrupole_coupling_size_MHz": 18.7, "highest_NQR_line_MHz": 5.6}}}, "ground_state": {"method": "r²SCAN", "program": "our DFT code", "energy_above_hull_meV_per_atom": 10, "magnetic_order": "none"}, "notes_on_the_results": {"notes": ["Among the atoms of Zn, Vzz lies along 2 different directions.", "The gradient at Pd1 and Pd2 is what is left of large parts that cancel. In our repeats of gradients over 0.3 × 10²¹ V/m² that passed our other checks, our DFT code's and VASP's sizes differed by over a quarter at 3 of 36 sites of Pd and 12 of 55 of Pt.", "At Sr1, Sr2, Sr3, Pd1 and Pd2, a coarser mesh of k-points may change the gradient by up to a quarter, or by 0.04 × 10²¹ V/m² where it is small.", "Where the asymmetry is near 1, Vzz's sign and axis say little."]}, "run_times": {"this_property": ["Our DFT code, r²SCAN single point with electric field gradients, 2 runs (24 atoms): 14 s (126 k-points) and 49 s (288 k-points) on 16 vCPUs (AMD EPYC)."]}}